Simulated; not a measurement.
{"formula": "La2Au", "space_group": "C2/m", "property": "electric field gradients and quadrupole couplings", "method": {"name": "r²SCAN", "program": "dft", "known_error": "These runs use's own PAW data, which differ from the ground state's."}, "notes": ["The gradients are for atoms at rest. Vzz is the tensor's principal value of largest size. A coupling is the size of eQVzz/h, for the isotope's tabulated quadrupole moment Q (Stone, IAEA, INDC(NDS)-0833, 2021). A site's number counts its element's sites in the structure's order.", "Spin–orbit coupling is left out, which can move the gradients at and beside Au. In our tests it moved some heavy elements' by next to nothing, and Bi's in Bi₂Se₃ by over half."], "caution": "Some of these results are doubtful; see the notes after them.", "values": {"sites": {"La1": {"Vzz_1e21_V_per_m2": -4.28, "asymmetry": 0.81, "isotope": "139La", "quadrupole_coupling_size_MHz": 21.3, "highest_NQR_line_MHz": 4.25}, "La2": {"Vzz_1e21_V_per_m2": 13.8, "asymmetry": 0.59, "isotope": "139La", "quadrupole_coupling_size_MHz": 68.8, "highest_NQR_line_MHz": 14.2}, "Au": {"Vzz_1e21_V_per_m2": 22.1, "asymmetry": 0.43, "Vzz_axis": "along b", "isotope": "197Au", "quadrupole_coupling_size_MHz": 292, "highest_NQR_line_MHz": 150}}}, "structure": {"cell": {"a": 12.135, "b": 3.973, "c": 8.974, "beta": 121.94}, "sites": [["La", "4i", 0.076, 0, 0.3528], ["La", "4i", 0.3418, 0, 0.9384], ["Au", "4i", 0.359, 0, 0.3411]], "relaxed_in": "r²SCAN", "starting_structure": "a calculated one from the Alexandria database"}, "ground_state": {"method": "r²SCAN", "program": "dft", "energy_above_hull_meV_per_atom": 46, "magnetic_order": "none"}, "notes_on_the_results": {"notes": ["By Löwdin's projections in the DFT code, Au's d orbitals hold 9.56 electrons, and dxy + dx²−y² − (dxz + dyz)/2 − dz² is −0.01, with z along the axis of Vzz. These counts move charge from anions to cations, so they compare only between sites with like neighbours, and to about 0.03 electron. A positive imbalance makes Vzz more positive, but uneven p orbitals, which aren't counted, often outweigh it.", "The gradient at Au is less sure than the known error says. Those of linear gold(I) were 11 to 38% too small, and those of square-planar gold(III) up to 1.9 mm/s off, most of all where the measured one is near zero.", "At La1 and La2, a coarser mesh of k-points may change the gradient by up to a quarter, or by 0.04 × 10²¹ V/m² where it is small.", "Where the asymmetry is near 1, Vzz's sign and axis say little.", "The remaining notes are on the crystal's structure and ground state.", "The crystal lies 46 meV per atom above another structure of this formula, one from the Materials Project in space group Pnma."]}, "run_times": {"this_property": ["r²SCAN single point with electric field gradients (6 atoms, 2,400 k-points): 39 s on 16 vCPUs (Intel Xeon).", "r²SCAN single point with electric field gradients on a coarser k-mesh as a check (6 atoms, 1,080 k-points): 51 s on 4 vCPUs (Intel Xeon).", "r²SCAN single point (6 atoms, 525 k-points): 79 s on 4 vCPUs (Intel Xeon).", "Together these used 19 vCPU-minutes."]}}